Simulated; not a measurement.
{"formula": "Fe2AlO2(BO3)", "space_group": "Pbam", "property": "band gap", "method": {"name": "HSE06, without phonons or spin–orbit coupling", "program": "dft", "known_error": "In our tests on 44 magnetic insulators of 3d metals, HSE06 missed the measured gap, mostly an edge of absorption, by 0.7 eV on average, and was usually too wide."}, "notes": ["The least direct gap is taken within one spin.", "Excitations within a partly filled d shell can absorb light far below this gap.", "Coordinates of k are in the reciprocal axes of the conventional cell.", "The remaining notes are on the crystal's structure and ground state.", "r²SCAN+U can choose the wrong magnetic order, or give one to a crystal that really has none."], "caution": "The crystal's structure or ground state is in some doubt; see the notes after the results.", "structure": {"cell": {"a": 9.604, "b": 12.112, "c": 2.927}, "sites": [["Fe", "2a", 0, 0, 0], ["Fe", "2d", 0, 0.5, 0.5], ["Fe", "4g", 0.0094, 0.2714, 0], ["Al", "4h", 0.2411, 0.8851, 0.5], ["B", "4h", 0.2427, 0.1362, 0.5], ["O", "4g", 0.1146, 0.8591, 0], ["O", "4g", 0.1332, 0.4138, 0], ["O", "4h", 0.115, 0.6376, 0.5], ["O", "4h", 0.1684, 0.0383, 0.5], ["O", "4h", 0.1748, 0.2364, 0.5]], "relaxed_in": "r²SCAN+U (U = 2.5 eV on Fe)", "starting_structure": "a calculated one from the Materials Project"}, "values": {"band_gap_eV": 2.78, "gap_type": "between opposite spins", "valence_top_at": "zone-boundary point k = (0, 0, 0.5)", "conduction_bottom_at": "Γ", "least_direct_gap_eV": 2.88, "least_direct_gap_at": "zone-boundary point k = (0, 0, 0.5)", "sizes_of_the_largest_moments_within_atomic_spheres_μB": {"Fe": 3.41, "O": 0.11}}, "ground_state": {"method": "r²SCAN+U", "program": "dft", "energy_above_hull_meV_per_atom": 1, "band_gap_eV": 2.19, "magnetic_order": "ferrimagnetic", "kind_of_order_is_decided_in_this_method": false}, "notes_on_the_results": {"notes": ["The valence top is in the minority spin, and the conduction bottom in the other.", "The remaining notes are on the crystal's structure and ground state.", "The lowest calculated mixture of competing phases rests on the fitted energy of Fe, with which that metal's compounds are usually off by 0.1 eV for each of its atoms, and seldom by over 0.3. Alloys and other metal-rich compounds of Fe are left out in r²SCAN+U, and one of them might lower the mixture.", "The magnetic order is undecided, since the lowest states are too close to rank with confidence.", "In rougher runs, whose k-points may differ, another magnetic order lies only 2.2 meV per Fe above the one that is given, and has a gap in r²SCAN+U that is about 0.6 eV wider."]}, "run_times": {"this_property": ["HSE06 single point with band energies (36 atoms, 24 k-points, bands at 5 k-points, spin-polarised): 2.4 min on 16 vCPUs (AMD EPYC)."]}}